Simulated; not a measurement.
{"series": "A molecule breaks one of a surface atom's bonds (the etchant: Br₂; the proton's relay: none; the atom's end groups: F; the atom's bonds to the solid: 3; the kind of bond: one to the solid)", "what_changes": "the surface and its site", "about": "These values are gathered from the members' own records, and the series may have further members that aren't given here. A pair of members is compared in the methods that have both. The methods disagree on it if two put it in opposite orders, each by more than any stated margin, and it's otherwise too close to tell if one is within that margin. Signs are counted likewise. A percentage is null where the mean size is within the margin. Agreement between methods doesn't show that they're right.", "quantities": [{"quantity": "the adsorption energy, in eV", "methods_and_checks": [{"for": ["Ge(110), with one F on each top Ge atom; site 1; (*Ge)(*GeF)₂GeF; bond to *GeF (a chain bond)"], "about": "Plane-wave PAW DFT on slabs in the DFT code, with no zero-point terms. A learned potential proposed the structures, r²SCAN+rVV10 converged them, and any other method is a single point on those. Where 17 saddles from the same search were set against experiments, mostly for small molecules on silicon and metals, r²SCAN+rVV10's energy from the gas was off by 0.38 eV on average (70% of their mean size), and too low in 16. Against seven measured activation energies of eliminations from silanes, halodisilanes and germanes in the gas, r²SCAN+rVV10 with zero-point terms was off by 0.18 eV on average (8%), and missed our mark on the changes between like reactions (0.28 eV off, or about 100% of their mean size). On those molecules ωB97M-V (7%) and CCSD(T) (5%) met our marks. The highest step of one atom's removal didn't predict the measured activation energies of eight whole etches of Si and SiO₂, and missed our mark. Three of those, all by halogens or their atoms, had a stage for which no path to a stable product was found, and the other five were off by 0.8 eV on average (about 80%). RPBE has no dispersion term, so can put a state that dispersion binds, as it does a large adsorbed molecule, far too high. The methods' agreement is therefore also counted without it. A value “on a cluster” is a hybrid's on the slab, corrected to the named method on a cluster that is cut from it, and so isn't independent of that hybrid's."}, {"for": ["Ge(111), with one F on each top Ge atom; site 1; (*Ge)₃GeF; bond to *Ge (a back bond)"], "about": "Plane-wave PAW DFT on slabs in the DFT code, with no zero-point terms. A learned potential proposed the structures, r²SCAN+rVV10 converged them, and any other method is a single point on those. Where 17 saddles from the same search were set against experiments, mostly for small molecules on silicon and metals, r²SCAN+rVV10's energy from the gas was off by 0.38 eV on average (70% of their mean size), and too low in 16. Against seven measured activation energies of eliminations from silanes, halodisilanes and germanes in the gas, r²SCAN+rVV10 with zero-point terms was off by 0.18 eV on average (8%), and missed our mark on the changes between like reactions (0.28 eV off, or about 100% of their mean size). On those molecules ωB97M-V (7%) and CCSD(T) (5%) met our marks. The highest step of one atom's removal didn't predict the measured activation energies of eight whole etches of Si and SiO₂, and missed our mark. Three of those, all by halogens or their atoms, had a stage for which no path to a stable product was found, and the other five were off by 0.8 eV on average (about 80%). RPBE has no dispersion term, so can put a state that dispersion binds, as it does a large adsorbed molecule, far too high. The methods' agreement is therefore also counted without it."}], "members": [{"member": "Ge(111), with one F on each top Ge atom; site 1; (*Ge)₃GeF; bond to *Ge (a back bond)", "note": "Its own record lists a doubt. A search for the etchant's first reaction there has a record of its own. In its product one of the etchant's halogens bridges two atoms.", "r²SCAN+rVV10": -0.34, "HSE06-D3(BJ)": -0.27, "rev-vdW-DF2": -0.23, "RPBE": 0.56}]}]}